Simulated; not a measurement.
{"formula": "RuSb2", "space_group": "Pnnm", "property": "point defect", "of": {"defect": "N on Sb's site"}, "method": {"name": "r²SCAN supercell at one k-point, searched from several starting structures in PBEsol, corrected for its size, and set against HSE06's band edges", "program": "VASP 6.6.1, with our DFT code for the band edges and the permittivity, and pydefect 0.10.1 for the correction", "known_error": "This sort of defect wasn't checked systematically, but donors' levels deeper than 0.1 eV were 0.4 eV from measured ones on average, and anion vacancies' 0.6 eV; formation energies were 0.5 eV off for Schottky and Frenkel pairs, nearly all in halides, and a like calculation of neutral oxygen vacancies was 0.8 eV off."}, "notes": ["Charges from +4 to −2 were calculated, in a supercell of 48 atoms whose images lie 11.1 Å apart. There, at one mean-value k-point, away from Γ, VASP relaxed 27 defect structures with PBEsol, and then, with r²SCAN, the best at each charge that the defect held. A relaxation stops, often at its first step in the second functional, once it is predicted to gain under 4 meV more in the first or 8 meV in the second, and that gain is counted. One that runs out of steps may have up to 50 meV left. The size correction (after Kumagai and Oba) uses a static permittivity of 31 to 36 by axis.", "Each charge's spin was chosen at a k-point that splits degenerate levels, and in PBEsol unless another came close there, so a higher one may be the true one. An electron that might trap itself beside it wasn't sought. Only the nearest neighbours are listed, so longer bonds may be left out."], "caution": "Some of these results are doubtful; see the notes after them.", "structure": {"cell": {"a": 5.979, "b": 6.714, "c": 3.214}, "sites": [["Ru", "2a", 0, 0, 0], ["Sb", "4g", 0.1825, 0.3588, 0]], "relaxed_in": "r²SCAN", "starting_structure": "a measured one from the Crystallography Open Database"}, "values": {"stable_charges": null, "transition_levels": null, "formation_energy_with_fermi_level_at_valence_band_top_eV": null, "formation_energy_with_fermi_level_in_mid_gap_eV": null}, "ground_state": {"method": "r²SCAN", "program": "our DFT code", "energy_above_hull_meV_per_atom": 0, "magnetic_order": "none"}, "notes_on_the_results": {"notes": ["The band edges are HSE06's, by our DFT code, 0.5 eV apart. Aligned by the mean electrostatic potential, HSE06's valence-band top lies 0.23 eV below r²SCAN's, and its conduction-band bottom 0.12 eV above r²SCAN's, whose gap is 0.14 eV with the supercell's settings. These values leave out spin–orbit coupling, which widens the ground state's gap by 0.03 eV. Unless it is said below, a deep level stays put while those edges move, so its depth changes by that edge's shift.", "The defect's levels aren't settled, since not every starting structure settled in the search for a distortion that traps a hole there.", "What follows is what came out all the same, and none of it is settled. As the Fermi level rises through the gap, the defect's charge goes from +2 to 0. (+2/0) isn't settled: at a charge of +1, its electron might trap itself in so polar a crystal, and no distortion that would trap it was calculated. Whatever that state's energy, the charges +2 and 0 cross 0.43 eV above the valence-band top and 0.06 eV below the conduction-band bottom. The charge of 0 may not be stable at all, since the state at a charge of +1 may lie lower.", "At a charge of 0, it has 2 Ru at 2.01 Å and 3 Sb at 2.72 to 3.21 Å, where Sb had 3 Ru at 2.66 Å and 3 Sb at 2.89 to 3.21 Å (of which 1 Ru is now 3.33 Å away), and lies 0.6 Å off the site. At a charge of +2, it has 2 Ru at 1.88 Å and 2 Sb at 3.27 Å, where Sb had 3 Ru at 2.66 Å and 3 Sb at 2.89 to 3.21 Å (of which 1 Ru is now 3.64 Å away and 1 Sb is now 3.20 Å away), and lies 0.9 Å off the site.", "Formation energy, not settled: 4.22 eV with the Fermi level in mid-gap (3.73 eV at the valence-band top and 4.59 eV at the conduction-band bottom), under the conditions of growth that favour the defect most, with chemical potentials, counted from the elements at 0 K, of −1.03 eV for N and −0.43 eV for Sb, in equilibrium with N₂ gas at 1000 K and 1 bar and elemental Ru.", "The spin isn't settled, since with two unpaired electrons the charge of 0 lies only about 0.03 eV higher than with none. Not every starting structure settled in the search for a distortion that traps a hole at a charge of 0, so a lower state at a charge of +1 may have been missed.", "These further numbers aren't settled. A state at a charge of +1 isn't counted, since a carrier might trap itself more deeply. If it is counted, then by r²SCAN's own states, at +4, +3, +2, +1, 0, −1 and −2, (+2/+1) lies 0.11 eV below the conduction-band bottom, and (+1/0) lies 0.01 eV below the conduction-band bottom.", "The remaining notes are on the crystal's structure and ground state.", "In r²SCAN, a gap as narrow as this crystal's is often half the real one, or less."]}, "run_times": {"this_property": ["Our DFT code, r²SCAN single point (6 atoms, 72 k-points): 6 s on 4 vCPUs (AMD EPYC).", "Our DFT code, HSE06 single point with band energies, 3 runs (6 atoms, 108 k-points): from 66 s (bands at 7 k-points) to 93 s (bands at 9 k-points) on 16 vCPUs (AMD EPYC), summing to 4.0 min.", "Our DFT code, r²SCAN single point with band energies (6 atoms, 225 k-points, bands at 4 k-points): 10 s on 4 vCPUs (AMD EPYC).", "Our DFT code, r²SCAN DFPT Γ-point phonons, permittivity and Born charges with their ground state (6 atoms, 300 k-points, further k-points of its own for the field's response): 67 s on 16 vCPUs (AMD EPYC).", "pydefect, finite-size charge corrections, 30 runs: 2 to 3 s each on 4 vCPUs, summing to 64 s.", "Its runs, timed or not, include those on the perfect crystal, and any on an element, but not those behind its hull of competing phases."]}}